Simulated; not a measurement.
{"formula": "NdCrS3", "space_group": "Pnma", "property": "refractive index and optical absorption", "method": {"name": "r²SCAN by independent particles, moved to HSE06's gap, without excitons, local fields, phonons or spin–orbit coupling", "program": "our DFT code", "known_error": "We have no test on magnets or with 4f electrons held in the core, and in our tests on 54 other crystals with direct gaps over 1.2 eV, it missed the refractive index measured below the gap by 3% on average."}, "notes": ["In a magnet one shift for all transitions is crude, and those within an ion's own shell, which colour many such crystals, are missing. The 4f electrons of Nd are held in the core, so every transition from or to them is missing, and the real crystal can absorb light below these onsets.", "HSE06 can open a false gap in a magnetic chalcogenide, pnictide or intermetallic compound of V, Cr, Fe, Co or Ni that is really a metal, or make a real gap far too wide: in one of our tests three times the measured one.", "The onsets share the error of HSE06's gap. In our tests on 44 magnetic insulators of 3d metals, HSE06 missed the measured gap, mostly an edge of absorption, by 0.7 eV on average, and was usually too wide.", "The remaining notes are on the crystal's structure and ground state.", "The measured crystal that matches it was made under high pressure, and may be only metastable at normal pressure.", "Nd is calculated as trivalent, with its 4f electrons held in the core, so their moment and levels are left out. Its PAW file is pslibrary's, regenerated with an added f projector that was set by agreement with VASP.", "r²SCAN can choose the wrong magnetic order, or give one to a crystal that really has none."], "caution": "Some of these results are doubtful; see the notes after them.", "values": {"refractive_index_at_long_wavelengths": 3.06, "electronic_permittivity": 9.38, "refractive_index_at_589_nm": 3.73, "refractive_index_at_589_nm_by_polarisation": {"along a": 3.75, "along b": 3.94, "along c": 3.49}, "birefringence_at_long_wavelengths": 0.198, "birefringence_at_589_nm": 0.456, "abbe_number": null, "onset_of_direct_absorption_at_1_per_μm_eV": 1.7, "onset_above_band_gap_eV": 0.69, "onset_of_direct_absorption_at_10_per_μm_eV": 2.18, "direct_absorption_at_589_nm_per_μm": 7.0, "efficiency_of_an_ideal_solar_cell_0.5_μm_thick_by_direct_absorption_percent": 17.3}, "structure": {"cell": {"a": 7.729, "b": 3.777, "c": 13.154}, "sites": [["Nd", "4c", 0.0907, 0.25, 0.171], ["Cr", "4c", 0.3452, 0.25, 0.9484], ["S", "4c", 0.1955, 0.25, 0.7899], ["S", "4c", 0.3374, 0.25, 0.5047], ["S", "4c", 0.4831, 0.25, 0.1097]], "relaxed_in": "r²SCAN", "starting_structure": "a measured one from the Crystallography Open Database"}, "ground_state": {"method": "r²SCAN", "program": "our DFT code", "energy_above_hull_meV_per_atom": 0, "magnetic_order_without_4f_moments": "antiferromagnetic"}, "notes_on_the_results": {"notes": ["Every transition is moved up by 0.40 eV, which makes the least direct gap 1.01 eV, as in HSE06. That is also its band gap.", "The transition across r²SCAN's least direct gap, at Γ, is forbidden or nearly so: its Kane energy 2|p|²/m is under 0.01 eV. The first transition at that point whose mean Kane energy is 1 eV or more lies 0.68 eV higher.", "Direct absorption that is under 1 per μm, but can still matter in a thick piece, begins at the least direct gap of 1.01 eV.", "Some polarisation reaches 1 per μm at 1.68 eV, and at 1.91 eV all of them do, a spread of 0.23 eV. By axis, it is first reached at 1.91 eV along a, 1.68 eV along b and 1.84 eV along c.", "Up to 8 eV, the mean ε₂, smoothed, has peaks of 9.8 at 4.5 eV and 9.8 at 5.9 eV.", "Light of 589 nm lies above the direct gap, so the index there is the real part of a complex one, which we haven't tested and which can change fast with the wavelength. The mean index rises by 0.0718 from 656 to 486 nm, for an Abbe number of 38.1, which doesn't count, since the crystal absorbs at or near those wavelengths.", "Sunlight (AM1.5G) offers 47.5 mA/cm² above the band gap of 1.01 eV, of which a film 500 nm thick on a mirror, with no reflection at its front, absorbs 26.6. With only the radiative loss of a perfect absorber with that gap, a film's efficiency would be 17.3%.", "The remaining notes are on the crystal's structure and ground state.", "Against the structure on which the magnetic orders were first compared, the lowest one's relaxation strains the crystal by up to 1.1% and shifts atoms by up to 0.05 Å.", "Without a U, the gap in r²SCAN of a compound with moments on an open d shell can be several times too narrow."]}, "run_times": {"this_property": ["Our DFT code, HSE06 single point with band energies, 2 runs (20 atoms, 24 k-points, bands at 1 k-point, spin-polarised): 7.2 to 7.9 min each on 16 vCPUs (AMD EPYC).", "Our DFT code, PBEsol+U single point, 6 runs (20 atoms, 8 k-points, spin-polarised): 26 to 32 s each on 4 vCPUs (AMD EPYC), summing to 2.8 min.", "Our DFT code, PBEsol+U search for the lowest filling of the orbitals (20 atoms, 8 k-points, spin-polarised, light settings): 22 s on 4 vCPUs (AMD EPYC).", "Our DFT code, r²SCAN single point with independent-particle optics, 2 runs (20 atoms, 120 k-points, spin-polarised): 79 s (1 k-point for the optics, 68 empty bands) and 50 min (115 empty bands) on 16 vCPUs (AMD EPYC).", "Together these used 18 vCPU-hours."]}}